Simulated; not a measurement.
{"formula": "Na2RuCl6", "space_group": "P2_1/c", "property": "Bader charges", "method": {"name": "r²SCAN, with Bader's analysis of the density", "program": "our DFT code", "known_error": "In our tests on over 100 crystals, our DFT code's and VASP's mean charges of an element differed by 0.01 e in the median, and by about 0.3 e at most, in perchlorates, where our DFT code's match a calculation with all the electrons."}, "notes": ["Sites are numbered by element in the order of the structure's list, and are given only where an element's atoms differ by 0.05 e or more.", "A Bader charge is not an oxidation state: in a salt it's usually smaller, and in an alloy it also counts how the atoms share the space.", "Our own script averages the atoms' charges, and gives any maximum of the density on a bond between two like atoms of a non-metal or metalloid to those atoms.", "The remaining notes are on the crystal's structure and ground state.", "r²SCAN can choose the wrong magnetic order, or give one to a crystal that really has none."], "caution": "The crystal's structure or ground state is in some doubt; see the notes after the results.", "values": {"mean_charges_e": {"Na": 0.9, "Ru": 1.43, "Cl": -0.54}, "charges_of_unlike_sites_e": {"Cl1": -0.54, "Cl2": -0.51, "Cl3": -0.56}, "mean_basin_volumes_Å3": {"Na": 9.7, "Ru": 12.5, "Cl": 29.9}}, "structure": {"cell": {"a": 6.547, "b": 6.86, "c": 11.172, "beta": 122.4}, "sites": [["Na", "4e", 0.3054, 0.1004, 0.7717], ["Ru", "2a", 0, 0, 0], ["Cl", "4e", 0.1081, 0.0268, 0.2361], ["Cl", "4e", 0.2205, 0.713, 0.0552], ["Cl", "4e", 0.3461, 0.1828, 0.0566]], "relaxed_in": "r²SCAN", "starting_structure": "a calculated one from the Alexandria database"}, "ground_state": {"method": "r²SCAN", "program": "our DFT code", "energy_above_hull_meV_per_atom": 0, "magnetic_order": "antiferromagnetic", "kind_of_order_is_decided_in_this_method": false}, "notes_on_the_results": {"notes": ["The remaining notes are on the crystal's structure and ground state.", "The magnetic order is undecided, since the lowest states are too close to rank with confidence.", "The gap depends on the order: in r²SCAN and on the same k-points, another state, with a net moment of 2.0 μB per formula unit, has a gap that is 0.11 eV narrower.", "Without a U, the gap in r²SCAN of a compound with moments on an open d shell can be several times too narrow.", "The ground state leaves out spin–orbit coupling, which is strong on Ru, and can change or remove the moments, and with them the order and any gap."]}, "run_times": {"this_property": ["Our DFT code, r²SCAN single point with Bader charges (36 atoms, 48 k-points, spin-polarised): 3.9 min on 16 vCPUs (Intel Xeon)."]}}